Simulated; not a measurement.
{"formula": "HfZrO", "space_group": "P2_1/c", "property": "surface energy and work function", "of": {"face": "(0 1 0)", "termination": "half a plane of O, with HfZr at 0.93 Å beneath it as cut"}, "method": {"name": "r²SCAN on a slab", "program": "dft", "known_error": "In our r²SCAN tests, work functions were 0.2 eV too low on average and up to 0.7 (37 faces of 16 crystals), and five elements' mean surface energies within 21% of measurement; compounds' are untested."}, "notes": ["The surface stress is rough: in our test on one face of a metal, it went from 0.8 to 1.9 N/m with the mesh and the thickness.", "The cut leaves half of one plane on each side, and a face that ends in a whole plane can have very different values.", "The slab is bare and stoichiometric. A learned potential (PET-OMat) chose its cut and starting positions, from which r²SCAN relaxed it. A reconstruction may have been missed, and no other thickness was tried.", "The values leave out spin–orbit coupling."], "values": {"surface_energy_J_per_m2": 1.92, "work_function_eV": 3.9, "tensile_surface_stress_averaged_over_directions_N_per_m": 0.6, "outer_atoms_move_out_from_slab_middle_A": {"O": -0.14}}, "structure": {"cell": {"a": 6.029, "b": 5.729, "c": 6.027, "beta": 116.17}, "sites": [["Hf", "4e", 0.1298, 0.1611, 0.3695], ["Zr", "4e", 0.3687, 0.6588, 0.631], ["O", "4e", 0.244, 0.0021, 0.7456]], "relaxed_in": "r²SCAN", "starting_structure": "a calculated one from the Alexandria database", "slab": {"atoms": 24, "thickness_A": 11.5, "surface_cell": {"a": 6.03, "b": 6.03, "gamma": 116.2}}}, "ground_state": {"method": "r²SCAN", "program": "dft", "energy_above_hull_meV_per_atom": 37, "magnetic_order": "none"}, "notes_on_the_results": {"notes": ["The cut breaks 18.4 Hf–Zr (3.05 to 3.29 Å), 12.3 Hf–O (2.25 to 2.28 Å), 9.2 Hf–Hf (3.24 to 3.28 Å), 9.2 Zr–Zr (3.24 to 3.28 Å) and 6.1 Zr–O (2.30 Å) bonds per nm², for the two new faces together.", "Another cut of this face gives 2.09 J/m², as the mean of its two sides.", "Another cut of this face gives 1.92 J/m².", "The remaining notes are on the crystal's structure and ground state.", "Another structure of this formula, one from Alexandria in space group P2_1/c too but with its atoms arranged differently, lies 14 meV per atom below the crystal."]}, "run_times": {"this_property": ["The learned potential PET-OMat, first guess at the structure, which DFT may not use (12 atoms): 8 s on 4 vCPUs (AMD EPYC).", "The learned potential PET-OMat, screening and relaxations of candidate slabs, 3 runs (at most 112 atoms): from 40 s (1 face) to 4.3 min (15 faces) on 16 vCPUs, summing to 5.8 min.", "r²SCAN relaxation in a fixed cell, 5 runs (cell with vacuum): from 33 s (24 atoms, 42 k-points, 5 steps) to 3.3 min (84 atoms, 12 k-points, 6 steps) on 16 vCPUs (Intel Xeon), summing to 7.0 min.", "r²SCAN single point, 8 runs: from 39 s (12 atoms, 1,080 k-points) to 4.4 min (84 atoms, 30 k-points, cell with vacuum) on 16 vCPUs (Intel Xeon), summing to 11 min.", "Together these used 6.2 vCPU-hours.", "These runs were for 5 cuts of its faces together."]}}